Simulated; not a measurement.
{"material": "amorphous La₅₆Hf₄₄ oxynitride with 13% N", "nominal_atomic_percent": {"Hf": 16.83, "La": 21.41, "N": 8.03, "O": 53.73}, "how_its_cells_were_made": "The learned potential PET-MAD-S 1.6 cooled 6 melts of about 101 atoms (starting temperature 4400 to 4500 K) at 97 to 99 K/ps, with its pressure corrected to DFT's, to 45% of their starting temperature, and then to 300 K in a few ps. VASP, in r²SCAN+rVV10 without spin, then relaxed each glass's atoms and volume at 0 K. Springs kept the hot anions from pairing. So fast a quench leaves more disorder than a real glass has, and the composition may really crystallise or unmix.", "cell": "Number 3 of 6. One cell's values scatter about the glass's.", "atoms_in_the_cell": {"Hf": 17, "La": 20, "N": 8, "O": 52}, "structure": {"method": "A learned potential's quench, last relaxed in r²SCAN+rVV10 by our DFT code.", "cubic_cell_side_angstrom": 11.265, "positions_angstrom": {"Hf": [[9.62, 1.37, 11.19], [8.06, 0.68, 2.65], [0.6, 4.56, 7.52], [2.61, 6.36, 9.57], [1.14, 10.23, 11.13], [0.53, 6.92, 5.1], [8.6, 3.49, 8.87], [10.48, 4.95, 3.12], [6.54, 9.3, 1.67], [6.05, 6.54, 2.88], [1.7, 10.0, 4.61], [10.85, 1.08, 8.28], [8.1, 3.64, 1.69], [7.13, 8.74, 7.45], [9.96, 6.97, 8.52], [10.62, 1.92, 5.46], [8.66, 10.17, 9.95]], "La": [[5.79, 3.38, 4.35], [5.23, 10.12, 4.93], [8.49, 5.31, 5.78], [4.2, 0.81, 1.91], [7.48, 1.11, 6.78], [0.57, 1.3, 2.35], [2.33, 2.09, 9.95], [1.54, 9.21, 7.92], [7.26, 6.43, 10.83], [2.21, 4.14, 3.99], [9.51, 9.78, 5.06], [3.13, 1.62, 6.33], [5.27, 4.09, 8.06], [9.83, 8.37, 1.45], [4.12, 4.53, 0.84], [11.22, 4.88, 10.97], [2.82, 7.73, 2.04], [4.03, 6.69, 5.8], [4.84, 8.87, 9.97], [6.16, 1.12, 10.31]], "N": [[7.43, 10.17, 6.0], [10.22, 4.79, 8.79], [8.97, 0.94, 9.21], [9.5, 2.03, 1.89], [2.04, 0.54, 0.67], [10.35, 10.61, 11.23], [1.86, 4.56, 9.1], [10.73, 0.16, 6.55]], "O": [[4.38, 2.39, 11.24], [9.54, 5.19, 1.36], [6.26, 5.91, 4.74], [8.51, 9.93, 2.68], [1.26, 1.81, 4.6], [5.41, 8.37, 6.53], [4.0, 1.93, 8.38], [8.98, 1.1, 4.51], [9.51, 2.63, 7.1], [8.43, 7.31, 6.97], [0.65, 7.2, 8.92], [4.48, 5.55, 9.93], [6.74, 2.46, 8.64], [7.62, 7.44, 2.09], [2.77, 10.52, 6.24], [9.45, 9.04, 8.57], [9.61, 6.91, 10.54], [8.45, 4.33, 3.56], [6.18, 10.96, 2.87], [5.27, 7.65, 0.74], [11.18, 2.39, 10.37], [3.26, 7.44, 7.95], [10.85, 4.0, 4.93], [10.72, 6.19, 6.69], [1.81, 5.59, 5.98], [4.03, 3.97, 5.88], [0.07, 10.58, 3.63], [0.63, 3.75, 2.16], [1.0, 6.09, 3.26], [0.36, 8.78, 5.83], [1.14, 11.25, 9.14], [2.23, 6.08, 0.31], [6.39, 4.93, 1.5], [6.74, 10.38, 8.91], [0.86, 2.52, 7.35], [6.75, 2.26, 2.39], [5.31, 1.22, 5.45], [3.12, 10.54, 3.37], [7.4, 5.03, 8.78], [3.78, 2.92, 2.84], [5.33, 8.39, 3.23], [6.51, 7.66, 9.11], [2.48, 8.93, 10.19], [5.26, 10.42, 0.4], [2.39, 8.05, 4.49], [7.81, 0.37, 0.5], [6.98, 3.58, 6.27], [8.37, 3.25, 10.9], [9.99, 6.79, 4.09], [4.04, 5.81, 2.97], [7.8, 8.94, 0.04], [0.91, 8.81, 1.32]]}}, "density": {"method": "The volume that VASP's r²SCAN+rVV10 gave after the learned potential's quench.", "known_error": "It was 4% from the measured density (root mean square) in 45 oxide glasses and dense films.", "g_per_cm3": 7.85}, "thermal_conductivity": {"method": "Calculated by the harmonic theory of Allen and Feldman, in r²SCAN+rVV10 without spin, by our plane-wave PAW DFT code. That relaxed the cell's atoms again at its volume, to 0.003 eV/Å, and found its force constants by perturbation theory, at 500 eV and Γ. They were interpolated to 4×4×4 wavevectors, with the long-ranged forces of the Born charges. A mode's diffusivity sums its couplings to the others by the heat flux, and we gave that sum's delta function a Gaussian's standard deviation of 0.94 meV, which is four spacings of the lower half of the modes. The modes have Bose–Einstein statistics, and the structure is frozen at every temperature. Anharmonicity, the long free paths of sound waves, any electrons' heat and a film's interfaces are left out.", "known_error": "It usually reads low, and it failed its check on films. For about 55 bulk oxide glasses at room temperature, it gave a median 0.8 of the measured value, and 0.65 to 1.1 for eight in ten. About a quarter of those were measured as diffusivities, which we multiplied by our own heat capacities. For 19 oxide and nitride films the median was 0.8 too, but that range was 0.5 to 1.6, and it predicted the changes between one laboratory's films no better than assuming none. In–Zn and In–Ga–Zn oxides read 0.45 to 0.75, and no oxide of Hf or Zr could be checked. Other temperatures are nearly unchecked, and the cold values can be much lower still, as Si₃N₄'s was at 100 K.", "cautions": ["Some of these results are doubtful; see the notes after them."], "at_300_k_w_per_m_k": 0.783, "along_x_y_and_z_at_300_k_w_per_m_k": [0.763, 0.792, 0.795], "by_temperature_w_per_m_k": {"100 K": 0.444, "150 K": 0.583, "200 K": 0.677, "250 K": 0.741, "300 K": 0.783, "400 K": 0.834, "500 K": 0.861, "600 K": 0.877}, "notes_on_the_results": {"cautions": ["In this cell, the Bragg reflections are near or over our limit for a glass, so there may be some crystalline order.", "In this cell, some interpolated modes away from Γ are imaginary, and are left out."]}}, "dielectric_response": {"method": "Perturbation theory in r²SCAN+rVV10 by our DFT code, on a shifted 2×2×2 mesh, with the ions' part from the harmonic modes at Γ. One soft mode can dominate that part in a cell.", "known_error": "These weren't themselves checked against measurements. In 356 oxide cells both constants were a median 2% above those of a method in VASP, whose static constant erred by about 25% against measured oxides. That one was 1.6 to 1.8 times too high for five of nine films with much La or Zr, and only 0.4 to 0.6 of the four highest measured constants, those of Nb₂O₅, SrTa₂O₆, LaLuO₃ and a bismuth borate.", "electronic_dielectric_constant": 4.76, "static_dielectric_constant": 29.1, "mean_born_charges_e": {"Hf": 4.64, "La": 4.23, "N": -3.18, "O": -2.65}}, "run_times": ["r²SCAN+rVV10 relaxation, perturbation theory with a field and Allen–Feldman sums in our DFT code (97 atoms): 886 s on 16 vCPUs (AMD EPYC)."]}